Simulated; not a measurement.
{"formula": "TiMn2B2", "space_group": "I4/mmm", "property": "electric field gradients and quadrupole couplings", "method": {"name": "r²SCAN", "program": "dft", "known_error": "In our tests on 74 crystals, none a known magnet or with a U, 83 quadrupole couplings lay typically 10% from the measured ones, but small ones can be far off, and in four salts with nearly degenerate d orbitals Fe's Mössbauer splittings were mostly 1.6 to 3 times too large."}, "notes": ["The gradients are for atoms at rest. Vzz is the tensor's principal value of largest size. A coupling is the size of eQVzz/h, for the isotope's tabulated quadrupole moment Q (Stone, IAEA, INDC(NDS)-0833, 2021).", "The gradients are those of the magnetic state, whose order, uneven filling of the orbitals or slight distortion can give a site a gradient or an asymmetry that the structure's symmetry forbids. Where it makes a site's atoms differ, the largest is given. An NQR line leaves out the hyperfine field of that order, which would split it.", "The remaining notes are on the crystal's structure and ground state.", "r²SCAN can give a metal moments that are too large, or that the real one lacks, and can choose the wrong order."], "caution": "Some of these results are doubtful; see the notes after them.", "structure": {"cell": {"a": 3.354, "c": 8.957}, "sites": [["Ti", "2a", 0, 0, 0], ["Mn", "4d", 0, 0.5, 0.25], ["B", "4e", 0, 0, 0.4035]], "relaxed_in": "r²SCAN", "starting_structure": "a guess, made by putting other elements into a known structure and scaling its cell"}, "values": {"sites": {"Ti": {"Vzz_1e21_V_per_m2": -3.98, "asymmetry": 0.0, "isotope": "49Ti", "quadrupole_coupling_size_MHz": 23.8, "highest_NQR_line_MHz": 5.1}, "Mn": {"Vzz_1e21_V_per_m2": 4.46, "asymmetry": 0.0, "isotope": "55Mn", "quadrupole_coupling_size_MHz": 35.5, "highest_NQR_line_MHz": 10.7}, "B": {"Vzz_1e21_V_per_m2": -0.47, "asymmetry": 0.0, "Vzz_axis": "along c (towards a neighbouring B)", "isotope": "11B", "quadrupole_coupling_size_MHz": 0.462, "highest_NQR_line_MHz": 0.231}}}, "ground_state": {"method": "r²SCAN", "program": "dft", "energy_above_hull_meV_per_atom": 213, "magnetic_order": "antiferromagnetic"}, "notes_on_the_results": {"notes": ["By Löwdin's projections, B's p orbital along the axis of Vzz holds 0.99 electrons, and the two across it 0.97 each on average. These counts move charge from anions to cations, so they compare only between sites with like neighbours, and to about 0.03 electron. In our tests an imbalance of under 0.2 electron followed the gradient poorly.", "At Ti and Mn, a coarser mesh of k-points may change the gradient by up to a quarter, or by 0.04 × 10²¹ V/m² where it is small."]}, "run_times": {"this_property": ["r²SCAN single point with electric field gradients (5 atoms, 7,776 k-points, spin-polarised): 53 s on 16 vCPUs (AMD EPYC).", "r²SCAN single point with electric field gradients (5 atoms, 4,000 k-points, spin-polarised): 1.8 min on 4 vCPUs (AMD EPYC).", "r²SCAN single point (5 atoms, 1,728 k-points, spin-polarised): 56 s on 4 vCPUs (AMD EPYC).", "Together these used 25 vCPU-minutes."]}}